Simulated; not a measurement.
{"material": "amorphous Hf₂La₂O₇ on Si₃Ge", "family": "amorphous insulators on silicon, germanium and other cubic channels", "design": {"channel": "Si3Ge", "host": "Hf", "guest": "La", "share": 0.5, "nitrogen": 0}, "what": "one periodic stack of amorphous Hf₂La₂O₇ and Si₃Ge(001), with two interfaces", "formula": "Hf20La20Ge24O86Si64", "method": "A stack is periodic, with two abrupt interfaces on Si₃Ge(001), and has no native oxide, interlayer, hydrogen or fixed charge. The insulator has just enough extra anions to take the electrons of the faces' cut bonds. The channel is an unstrained, ordered cell of eight atoms, and not a random alloy. The insulator was melted and quenched between the faces by the learned potential PET-MAD, with every mass set to 25 u, under restraints that keep the channel whole, its back bonds free of anions, the anions apart and the film unpolarised. Then r²SCAN relaxed it for up to about eight steps at one k-point, with the channel's inner planes held, and lined up the two sides by the potentials at their atoms. The insulator's edges are medians over 6 cells of the glass alone, which PET-MAD quenched and r²SCAN relaxed. They are from PBE0 with 1/ε∞ of exact exchange, in one snapshot of PET-MAD's zero-point and 300 K vibrations. The channel's edges are HSE06's at r²SCAN's lattice, with the valence edge raised as spin–orbit coupling raises r²SCAN's. The code is our DFT code, but for the channel's lattice and spin–orbit shift and the glass's ε∞, which are VASP's.", "check_against_measurements": {"summary": "This method failed its check, against internal photoemission from one group on 12 channels and photoemission from seven groups on silicon. Between channels, a change in the insulator's conduction edge over the channel's valence edge was 0.68 eV off (root mean square), where 0.5 was allowed and predicting no change gives 0.70. A change of insulator was 0.69 eV off for electrons, against 0.64, and 0.87 for holes, against 0.92. Without silica, both were about twice as far off as predicting no change. Against internal photoemission, the conduction edges of insulators other than silica lay 0.5 eV too low on silicon, on average, and 0.5 eV too high on germanium. Barriers for holes were 0.7 eV too high on average, and Al₂O₃'s and HfO₂'s on silicon 0.9 to 2.3 eV too high. Nine of the alloy channels weren't compared, SiGe among them. The channel's gap, which the barrier for electrons subtracts, is unchecked, as are the density, the permittivity and the bonds.", "properties": {}}, "caveats": ["The potential feels no long-range field, and it sets where the ions near the interface end up, and so the interface's dipole. Melting eight pairs again in r²SCAN moved their mean barriers by up to 0.7 eV, and the standard errors leave that out.", "A stack has a gap if r²SCAN gives it over 0.3 eV at its one k-point. The others are averaged in, and the mean is unsound if they are the majority.", "By our own rule, a cell is partly crystallised if its cations' strongest Bragg peak is over half a perfect crystal's. Glassy ones have 0.15 to 0.4 of it, and some lie between.", "The hybrid's gaps of these glasses can miss those of real films by about 2 eV either way. Silica's is 9.9 eV against a measured 8.9 (Afanas'ev and Stesmans, 2000)."], "against_photoemission": "This very pair wasn't compared. In the check's Al₂Hf₂O₇ on Si, the insulator's conduction edge over the channel's valence edge is 0.76 eV below one group's measured value, and the barrier for holes is 1.77 eV above one group's measured value. In the check's AlLaO₃ on Si, the insulator's conduction edge over the channel's valence edge is within 0.1 eV of one group's measured value, and the barrier for holes is 0.36 eV above what follows from that group's gap of the insulator. In the check's HfO₂ on Si, the insulator's conduction edge over the channel's valence edge is 0.65 eV below the median of 3 series of measurements (whose values span 0.1 eV), and the barrier for holes is 1.12 eV above the median of 6 series of measurements (whose values span 0.6 eV). In the check's Hf₀.₇Si₀.₃O₂ on Si, the insulator's conduction edge over the channel's valence edge is 0.37 eV below the median of 2 series of measurements (whose values span 0.5 eV), and the barrier for holes is 1.20 eV above the median of 2 series of measurements (whose values span 0.6 eV). In the check's Hf₀.₉Si₀.₁O₂ on Si, the insulator's conduction edge over the channel's valence edge is 0.25 eV below one group's measured value, and the barrier for holes is 0.63 eV above one group's measured value. In the check's LaLuO₃ on Si, the insulator's conduction edge over the channel's valence edge is 0.12 eV below one group's measured value, and the barrier for holes is 0.21 eV above what follows from that group's gap of the insulator. In the check's LaScO₃ on Si, the insulator's conduction edge over the channel's valence edge is 0.18 eV below one group's measured value, and the barrier for holes is within 0.1 eV of what follows from that group's gap of the insulator. This design may miss by another amount.", "this_stack": {"electron_barrier_ev": 2.024, "hole_barrier_ev": 2.829, "r2scan_gap_at_one_k_point_ev": 1.142}, "mean_of_all_stacks": {"electron_barrier_ev": 1.914, "hole_barrier_ev": 2.938, "percent_with_a_gap": 90.0}, "partly_crystallised": false, "strongest_bragg_peak_of_the_cations": 0.268, "mean_atom_of_the_channel_faces": {"bonds_to_insulator_anions": 2.062, "bonds_to_insulator_cations": 0.0, "bonds_along_the_face": 0.0, "share_with_under_four_bonds": 0.0}, "largest_force_left_ev_angstrom": 0.107, "quench_ps": 13.8, "structure_from_learned_potential": {"lattice_angstrom": [[10.99, 0.0, 0.0], [0.0, 10.99, 0.0], [0.0, 0.0, 30.935]], "sites_fractional": [["Si", 0.0341, 0.023, 0.4505], ["Si", 0.2448, 0.2252, 0.4459], ["Si", 0.0231, 0.5064, 0.446], ["Si", 0.2207, 0.727, 0.4557], ["Si", 0.5282, 0.0171, 0.4386], ["Si", 0.73, 0.2279, 0.4404], ["Si", 0.5213, 0.5256, 0.4484], ["Si", 0.7277, 0.7385, 0.4437], ["Ge", 0.1317, 0.3677, 0.4019], ["Si", 0.3804, 0.1244, 0.3989], ["Ge", 0.1262, 0.8712, 0.4053], ["Si", 0.3719, 0.6312, 0.4073], ["Ge", 0.6176, 0.3756, 0.4007], ["Si", 0.8865, 0.1242, 0.4036], ["Ge", 0.6319, 0.8753, 0.3961], ["Si", 0.878, 0.6235, 0.4043], ["Si", 0.0003, 0.2507, 0.3563], ["Ge", 0.2508, 0.9966, 0.3563], ["Si", 0.9987, 0.7496, 0.3578], ["Ge", 0.2549, 0.5031, 0.3576], ["Si", 0.4971, 0.2514, 0.3544], ["Ge", 0.7609, 0.0052, 0.3547], ["Si", 0.4948, 0.7487, 0.3567], ["Ge", 0.7524, 0.5015, 0.3566], ["Si", 0.1236, 0.1264, 0.3109], ["Si", 0.3764, 0.3736, 0.3109], ["Si", 0.1236, 0.6264, 0.3109], ["Si", 0.3764, 0.8736, 0.3109], ["Si", 0.6236, 0.1264, 0.3109], ["Si", 0.8764, 0.3736, 0.3109], ["Si", 0.6236, 0.6264, 0.3109], ["Si", 0.8764, 0.8736, 0.3109], ["Si", 0.9986, 0.0014, 0.2674], ["Si", 0.2514, 0.2486, 0.2674], ["Si", 0.9986, 0.5014, 0.2674], ["Si", 0.2514, 0.7486, 0.2674], ["Si", 0.4986, 0.0014, 0.2674], ["Si", 0.7514, 0.2486, 0.2674], ["Si", 0.4986, 0.5014, 0.2674], ["Si", 0.7514, 0.7486, 0.2674], ["Ge", 0.1236, 0.3736, 0.223], ["Si", 0.3764, 0.1264, 0.223], ["Ge", 0.1236, 0.8736, 0.223], ["Si", 0.3764, 0.6264, 0.223], ["Ge", 0.6236, 0.3736, 0.223], ["Si", 0.8764, 0.1264, 0.223], ["Ge", 0.6236, 0.8736, 0.223], ["Si", 0.8764, 0.6264, 0.223], ["Si", 0.9986, 0.2486, 0.1776], ["Ge", 0.2514, 0.0014, 0.1776], ["Si", 0.9986, 0.7486, 0.1776], ["Ge", 0.2514, 0.5014, 0.1776], ["Si", 0.4986, 0.2486, 0.1776], ["Ge", 0.7514, 0.0014, 0.1776], ["Si", 0.4986, 0.7486, 0.1776], ["Ge", 0.7514, 0.5014, 0.1776], ["Si", 0.1236, 0.1264, 0.1332], ["Si", 0.3764, 0.3736, 0.1332], ["Si", 0.1236, 0.6264, 0.1332], ["Si", 0.3764, 0.8736, 0.1332], ["Si", 0.6236, 0.1264, 0.1332], ["Si", 0.8764, 0.3736, 0.1332], ["Si", 0.6236, 0.6264, 0.1332], ["Si", 0.8764, 0.8736, 0.1332], ["Si", 0.9941, 0.0039, 0.0875], ["Si", 0.2525, 0.2478, 0.0872], ["Si", 0.0098, 0.4913, 0.0897], ["Si", 0.2483, 0.75, 0.0898], ["Si", 0.496, 0.0029, 0.0927], ["Si", 0.7545, 0.2438, 0.0885], ["Si", 0.5053, 0.4945, 0.0884], ["Si", 0.7585, 0.7423, 0.0896], ["Ge", 0.1264, 0.3655, 0.039], ["Si", 0.3796, 0.1202, 0.0443], ["Ge", 0.1158, 0.8697, 0.0433], ["Si", 0.3788, 0.6247, 0.0487], ["Ge", 0.625, 0.3595, 0.0403], ["Si", 0.8907, 0.1425, 0.0412], ["Ge", 0.624, 0.8768, 0.0526], ["Si", 0.8938, 0.6156, 0.0454], ["Si", 0.0308, 0.2721, 0.9757], ["Ge", 0.27, 0.9737, 0.9997], ["Si", 0.0238, 0.7214, 0.9961], ["Ge", 0.2463, 0.5242, 0.9972], ["Si", 0.5082, 0.2161, 0.9945], ["Ge", 0.7286, 0.0223, 0.0073], ["Si", 0.4919, 0.7627, 0.0094], ["Ge", 0.8021, 0.4577, 0.0006], ["O", 0.7413, 0.9163, 0.9627], ["La", 0.2038, 0.849, 0.7959], ["O", 0.0337, 0.1328, 0.9588], ["O", 0.3873, 0.8512, 0.9879], ["O", 0.5124, 0.6153, 0.8759], ["La", 0.206, 0.8981, 0.6722], ["O", 0.9366, 0.7583, 0.9545], ["Hf", 0.7482, 0.7357, 0.9501], ["O", 0.5881, 0.5566, 0.6113], ["O", 0.991, 0.5973, 0.8854], ["Hf", 0.7278, 0.63, 0.6467], ["O", 0.0895, 0.8422, 0.7294], ["O", 0.571, 0.6983, 0.9704], ["O", 0.6258, 0.4041, 0.7932], ["Hf", 0.6111, 0.9944, 0.6754], ["Hf", 0.0261, 0.5779, 0.6361], ["La", 0.516, 0.0303, 0.7867], ["O", 0.3244, 0.5054, 0.9463], ["O", 0.3295, 0.7504, 0.7161], ["Hf", 0.5897, 0.2813, 0.8413], ["O", 0.5069, 0.8616, 0.8907], ["O", 0.4317, 0.5464, 0.7435], ["O", 0.9714, 0.2112, 0.776], ["La", 0.3933, 0.5286, 0.8215], ["O", 0.6151, 0.1205, 0.9776], ["O", 0.5012, 0.4891, 0.4988], ["Hf", 0.5931, 0.7614, 0.8444], ["La", 0.7444, 0.302, 0.64], ["Hf", 0.2527, 0.5837, 0.7127], ["O", 0.1433, 0.6472, 0.9786], ["La", 0.3641, 0.9513, 0.539], ["O", 0.7502, 0.1741, 0.8333], ["O", 0.316, 0.5449, 0.579], ["O", 0.8895, 0.9721, 0.7754], ["Hf", 0.998, 0.3873, 0.7507], ["O", 0.6603, 0.4148, 0.6975], ["O", 0.1746, 0.3369, 0.7441], ["O", 0.923, 0.8862, 0.5746], ["O", 0.8992, 0.3503, 0.9691], ["O", 0.6223, 0.6361, 0.4559], ["O", 0.3876, 0.3297, 0.5755], ["O", 0.0045, 0.0026, 0.6514], ["O", 0.4424, 0.2455, 0.7899], ["O", 0.8696, 0.5326, 0.747], ["O", 0.422, 0.7679, 0.5646], ["O", 0.2394, 0.1755, 0.8849], ["La", 0.5511, 0.4761, 0.9312], ["La", 0.8762, 0.0952, 0.7173], ["Hf", 0.1024, 0.0585, 0.9009], ["O", 0.762, 0.5474, 0.9533], ["O", 0.664, 0.9181, 0.8259], ["O", 0.4706, 0.942, 0.4776], ["La", 0.3236, 0.7833, 0.9127], ["O", 0.1034, 0.0319, 0.831], ["Hf", 0.4349, 0.4591, 0.6175], ["O", 0.3073, 0.0198, 0.777], ["O", 0.1943, 0.686, 0.6465], ["O", 0.9974, 0.9671, 0.4968], ["O", 0.5245, 0.1197, 0.8587], ["O", 0.5374, 0.8968, 0.7238], ["O", 0.8054, 0.5709, 0.5385], ["O", 0.2153, 0.4281, 0.8559], ["Hf", 0.8545, 0.8933, 0.634], ["La", 0.2205, 0.1974, 0.8046], ["O", 0.4338, 0.2822, 0.9562], ["O", 0.9935, 0.445, 0.4927], ["La", 0.67, 0.0172, 0.8932], ["O", 0.1201, 0.8628, 0.8931], ["O", 0.7073, 0.7808, 0.6125], ["O", 0.9902, 0.435, 0.8145], ["O", 0.4606, 0.0055, 0.6396], ["Hf", 0.915, 0.0913, 0.8252], ["O", 0.2432, 0.9908, 0.9442], ["La", 0.1473, 0.2922, 0.667], ["O", 0.2048, 0.892, 0.5914], ["La", 0.1834, 0.3777, 0.5482], ["O", 0.1149, 0.6197, 0.4607], ["O", 0.1202, 0.3462, 0.9417], ["O", 0.7529, 0.0594, 0.6361], ["La", 0.4693, 0.3122, 0.719], ["O", 0.7576, 0.7504, 0.8881], ["O", 0.1042, 0.4252, 0.6137], ["Hf", 0.3974, 0.1676, 0.6169], ["O", 0.5207, 0.295, 0.6401], ["O", 0.1907, 0.5897, 0.774], ["O", 0.9024, 0.9657, 0.8776], ["O", 0.936, 0.2926, 0.6954], ["O", 0.7559, 0.7909, 0.4916], ["O", 0.4791, 0.1119, 0.5598], ["La", 0.8992, 0.3852, 0.8857], ["O", 0.6527, 0.6609, 0.7046], ["Hf", 0.2815, 0.3386, 0.9084], ["La", 0.9492, 0.7451, 0.5208], ["O", 0.3074, 0.2783, 0.4892], ["O", 0.7629, 0.3007, 0.4847], ["O", 0.9868, 0.1994, 0.8746], ["O", 0.324, 0.1878, 0.6784], ["O", 0.6872, 0.3608, 0.89], ["O", 0.2164, 0.1688, 0.5952], ["O", 0.0693, 0.6435, 0.5731], ["O", 0.2299, 0.77, 0.5063], ["Hf", 0.6941, 0.5155, 0.7499], ["O", 0.4438, 0.7835, 0.8013], ["O", 0.6414, 0.6647, 0.7873], ["O", 0.4448, 0.3722, 0.8737], ["O", 0.2515, 0.6779, 0.8519], ["O", 0.3335, 0.4553, 0.6714], ["O", 0.9673, 0.2726, 0.5593], ["La", 0.8977, 0.7738, 0.7457], ["O", 0.6993, 0.3356, 0.5677], ["O", 0.9061, 0.7205, 0.659], ["O", 0.8523, 0.5, 0.6315], ["O", 0.7782, 0.9036, 0.6967], ["O", 0.081, 0.5148, 0.6957], ["O", 0.007, 0.7426, 0.8182], ["Hf", 0.5021, 0.7283, 0.7419], ["La", 0.5337, 0.2758, 0.5201], ["Hf", 0.8456, 0.3905, 0.5337], ["O", 0.1422, 0.1238, 0.4631], ["Hf", 0.9622, 0.7865, 0.8798], ["O", 0.6266, 0.1335, 0.7146], ["La", 0.6085, 0.6719, 0.5416], ["Hf", 0.2423, 0.7116, 0.5794], ["O", 0.6232, 0.1273, 0.4574], ["La", 0.0386, 0.0627, 0.57], ["Hf", 0.1018, 0.5709, 0.8345]]}, "structure_after_r2scan": {"lattice_angstrom": [[10.99, 0.0, 0.0], [0.0, 10.99, 0.0], [0.0, 0.0, 30.935]], "sites_fractional": [["Si", 0.0328, 0.0252, 0.4489], ["Si", 0.2448, 0.227, 0.4445], ["Si", 0.0212, 0.5071, 0.4449], ["Si", 0.2185, 0.727, 0.454], ["Si", 0.5308, 0.0155, 0.4386], ["Si", 0.7278, 0.2304, 0.4401], ["Si", 0.5211, 0.5263, 0.4476], ["Si", 0.7265, 0.7389, 0.4418], ["Ge", 0.1305, 0.3689, 0.401], ["Si", 0.3812, 0.1233, 0.3992], ["Ge", 0.1252, 0.8722, 0.4046], ["Si", 0.3717, 0.6313, 0.4072], ["Ge", 0.6165, 0.3758, 0.4], ["Si", 0.8851, 0.1272, 0.4038], ["Ge", 0.6316, 0.876, 0.3945], ["Si", 0.8777, 0.6234, 0.4035], ["Si", 0.9999, 0.2505, 0.3557], ["Ge", 0.2511, 0.9974, 0.3559], ["Si", 0.9988, 0.7495, 0.3571], ["Ge", 0.2554, 0.504, 0.3569], ["Si", 0.4966, 0.2503, 0.3541], ["Ge", 0.7617, 0.0069, 0.3542], ["Si", 0.4942, 0.7483, 0.3561], ["Ge", 0.7517, 0.5017, 0.356], ["Si", 0.1236, 0.1264, 0.3109], ["Si", 0.3764, 0.3736, 0.3109], ["Si", 0.1236, 0.6264, 0.3109], ["Si", 0.3764, 0.8736, 0.3109], ["Si", 0.6236, 0.1264, 0.3109], ["Si", 0.8764, 0.3736, 0.3109], ["Si", 0.6236, 0.6264, 0.3109], ["Si", 0.8764, 0.8736, 0.3109], ["Si", 0.9986, 0.0014, 0.2674], ["Si", 0.2514, 0.2486, 0.2674], ["Si", 0.9986, 0.5014, 0.2674], ["Si", 0.2514, 0.7486, 0.2674], ["Si", 0.4986, 0.0014, 0.2674], ["Si", 0.7514, 0.2486, 0.2674], ["Si", 0.4986, 0.5014, 0.2674], ["Si", 0.7514, 0.7486, 0.2674], ["Ge", 0.1236, 0.3736, 0.223], ["Si", 0.3764, 0.1264, 0.223], ["Ge", 0.1236, 0.8736, 0.223], ["Si", 0.3764, 0.6264, 0.223], ["Ge", 0.6236, 0.3736, 0.223], ["Si", 0.8764, 0.1264, 0.223], ["Ge", 0.6236, 0.8736, 0.223], ["Si", 0.8764, 0.6264, 0.223], ["Si", 0.9986, 0.2486, 0.1776], ["Ge", 0.2514, 0.0014, 0.1776], ["Si", 0.9986, 0.7486, 0.1776], ["Ge", 0.2514, 0.5014, 0.1776], ["Si", 0.4986, 0.2486, 0.1776], ["Ge", 0.7514, 0.0014, 0.1776], ["Si", 0.4986, 0.7486, 0.1776], ["Ge", 0.7514, 0.5014, 0.1776], ["Si", 0.1236, 0.1264, 0.1332], ["Si", 0.3764, 0.3736, 0.1332], ["Si", 0.1236, 0.6264, 0.1332], ["Si", 0.3764, 0.8736, 0.1332], ["Si", 0.6236, 0.1264, 0.1332], ["Si", 0.8764, 0.3736, 0.1332], ["Si", 0.6236, 0.6264, 0.1332], ["Si", 0.8764, 0.8736, 0.1332], ["Si", 0.991, 0.0066, 0.0878], ["Si", 0.25, 0.2506, 0.0873], ["Si", 0.0078, 0.4934, 0.0898], ["Si", 0.2449, 0.7537, 0.0895], ["Si", 0.4939, 0.0051, 0.0925], ["Si", 0.7521, 0.2458, 0.0887], ["Si", 0.5025, 0.498, 0.0883], ["Si", 0.7547, 0.7458, 0.0894], ["Ge", 0.1245, 0.3706, 0.0386], ["Si", 0.3784, 0.1266, 0.0442], ["Ge", 0.113, 0.8765, 0.0425], ["Si", 0.3769, 0.6302, 0.0484], ["Ge", 0.6234, 0.3657, 0.0409], ["Si", 0.8879, 0.1461, 0.0412], ["Ge", 0.6219, 0.8805, 0.0515], ["Si", 0.8916, 0.6212, 0.0461], ["Si", 0.0245, 0.2866, 0.9759], ["Ge", 0.2676, 0.9824, 0.9995], ["Si", 0.0169, 0.728, 0.9963], ["Ge", 0.2404, 0.5341, 0.9975], ["Si", 0.5064, 0.228, 0.9949], ["Ge", 0.7238, 0.0302, 0.007], ["Si", 0.4855, 0.7707, 0.009], ["Ge", 0.7954, 0.4685, 0.0017], ["O", 0.7348, 0.9272, 0.9612], ["La", 0.1882, 0.8676, 0.7936], ["O", 0.0299, 0.1477, 0.9584], ["O", 0.3798, 0.8579, 0.9877], ["O", 0.4855, 0.6355, 0.8767], ["La", 0.205, 0.9174, 0.6685], ["O", 0.9279, 0.7657, 0.9553], ["Hf", 0.7391, 0.7462, 0.9503], ["O", 0.5769, 0.5663, 0.6091], ["O", 0.9761, 0.6112, 0.8832], ["Hf", 0.7129, 0.6294, 0.6489], ["O", 0.0656, 0.8911, 0.7265], ["O", 0.5606, 0.7093, 0.9683], ["O", 0.6146, 0.4017, 0.7849], ["Hf", 0.6017, 0.0145, 0.6775], ["Hf", 0.0116, 0.5911, 0.6341], ["La", 0.4975, 0.0471, 0.7862], ["O", 0.3147, 0.5186, 0.9455], ["O", 0.3137, 0.7708, 0.7158], ["Hf", 0.581, 0.3006, 0.8394], ["O", 0.4877, 0.8787, 0.8899], ["O", 0.4122, 0.5632, 0.7419], ["O", 0.9719, 0.2203, 0.7762], ["La", 0.3771, 0.5444, 0.8206], ["O", 0.6107, 0.1298, 0.9773], ["O", 0.501, 0.4906, 0.498], ["Hf", 0.5753, 0.7767, 0.8451], ["La", 0.734, 0.3081, 0.6411], ["Hf", 0.239, 0.5998, 0.7101], ["O", 0.1355, 0.6539, 0.978], ["La", 0.3561, 0.9558, 0.5349], ["O", 0.7437, 0.1952, 0.8366], ["O", 0.3063, 0.5521, 0.5771], ["O", 0.8724, 0.9842, 0.7772], ["Hf", 0.9856, 0.3978, 0.7493], ["O", 0.6503, 0.4556, 0.69], ["O", 0.1632, 0.357, 0.7429], ["O", 0.9062, 0.8935, 0.5729], ["O", 0.8901, 0.3612, 0.97], ["O", 0.6217, 0.6369, 0.4539], ["O", 0.3813, 0.337, 0.5745], ["O", 0.9984, 0.0104, 0.6458], ["O", 0.4194, 0.2664, 0.7899], ["O", 0.8551, 0.5447, 0.7467], ["O", 0.4146, 0.7753, 0.5639], ["O", 0.2324, 0.1916, 0.8852], ["La", 0.5408, 0.4926, 0.9303], ["La", 0.9175, 0.0846, 0.7154], ["Hf", 0.099, 0.0734, 0.9014], ["O", 0.7507, 0.558, 0.9551], ["O", 0.6461, 0.9318, 0.8254], ["O", 0.4825, 0.9368, 0.4785], ["La", 0.3106, 0.7867, 0.9125], ["O", 0.0915, 0.0441, 0.8321], ["Hf", 0.4257, 0.4682, 0.6159], ["O", 0.2904, 0.0388, 0.7757], ["O", 0.1881, 0.6978, 0.6463], ["O", 0.9975, 0.9704, 0.4956], ["O", 0.5161, 0.141, 0.8572], ["O", 0.531, 0.9117, 0.7249], ["O", 0.8014, 0.576, 0.5364], ["O", 0.2023, 0.4424, 0.8542], ["Hf", 0.834, 0.8983, 0.6313], ["La", 0.203, 0.2169, 0.8052], ["O", 0.4341, 0.2976, 0.9567], ["O", 0.9902, 0.4455, 0.4914], ["La", 0.6548, 0.0309, 0.8932], ["O", 0.1056, 0.8753, 0.8937], ["O", 0.6949, 0.7818, 0.6121], ["O", 0.9802, 0.4458, 0.8131], ["O", 0.4475, 0.0168, 0.6427], ["Hf", 0.9025, 0.1043, 0.8258], ["O", 0.2367, 0.0008, 0.9444], ["La", 0.1353, 0.3106, 0.6643], ["O", 0.2008, 0.9037, 0.5897], ["La", 0.1765, 0.3791, 0.5465], ["O", 0.1137, 0.6194, 0.4593], ["O", 0.1093, 0.363, 0.9405], ["O", 0.738, 0.0685, 0.6345], ["La", 0.4516, 0.328, 0.719], ["O", 0.7392, 0.7603, 0.8883], ["O", 0.0914, 0.4414, 0.6105], ["Hf", 0.3858, 0.1764, 0.6166], ["O", 0.5087, 0.304, 0.6402], ["O", 0.1666, 0.6144, 0.7703], ["O", 0.8806, 0.976, 0.8761], ["O", 0.925, 0.2977, 0.6949], ["O", 0.7528, 0.7965, 0.4891], ["O", 0.4646, 0.1165, 0.5598], ["La", 0.8913, 0.3973, 0.8853], ["O", 0.6436, 0.6861, 0.7069], ["Hf", 0.2705, 0.3573, 0.9068], ["La", 0.9446, 0.7526, 0.519], ["O", 0.3056, 0.2798, 0.4882], ["O", 0.7588, 0.3037, 0.4845], ["O", 0.9798, 0.2114, 0.8748], ["O", 0.3051, 0.1982, 0.6771], ["O", 0.6772, 0.3939, 0.8848], ["O", 0.2052, 0.1831, 0.594], ["O", 0.0598, 0.6621, 0.5732], ["O", 0.2261, 0.772, 0.5045], ["Hf", 0.6798, 0.5319, 0.7486], ["O", 0.4274, 0.8028, 0.8006], ["O", 0.6167, 0.6682, 0.7895], ["O", 0.4342, 0.3891, 0.8724], ["O", 0.2345, 0.691, 0.8499], ["O", 0.3211, 0.469, 0.669], ["O", 0.9639, 0.2782, 0.5581], ["La", 0.8797, 0.7879, 0.7451], ["O", 0.6956, 0.3377, 0.5679], ["O", 0.8896, 0.7297, 0.6594], ["O", 0.8424, 0.5084, 0.6301], ["O", 0.7741, 0.9234, 0.6965], ["O", 0.0672, 0.5271, 0.6933], ["O", 0.9904, 0.7592, 0.8173], ["Hf", 0.486, 0.7456, 0.7421], ["La", 0.5306, 0.2794, 0.5204], ["Hf", 0.8403, 0.3954, 0.5332], ["O", 0.1422, 0.125, 0.461], ["Hf", 0.9479, 0.8024, 0.8796], ["O", 0.5969, 0.1566, 0.7142], ["La", 0.6056, 0.6829, 0.5417], ["Hf", 0.2367, 0.72, 0.5792], ["O", 0.6236, 0.1277, 0.4569], ["La", 0.0289, 0.0686, 0.5695], ["Hf", 0.0845, 0.5884, 0.8317]]}, "definitions": "The barrier for holes is the channel's valence edge less the insulator's, and that for electrons is the insulator's conduction edge less the channel's. By our own rule, the glass's valence edge passes over one filled level for every 20 anions, which in oxides usually puts it 0.2 to 0.7 eV under the highest, and with nitrogen can put it further. Its conduction edge passes over up to as many empty levels that are spread over fewer than ten atoms.", "run_times": ["r²SCAN and HSE06 on the channel's crystal in our DFT code (8 atoms): 120 s on 16 vCPUs (Intel Xeon).", "melt, quench and vibrations of the glass with PET-MAD, 6 runs (99 atoms): 818 to 2,254 s each on 4 vCPUs (AMD EPYC, Intel Xeon).", "r²SCAN relaxation of the glass in our DFT code, 6 runs (99 atoms): 129 to 934 s each on 16 vCPUs (AMD EPYC, Intel Xeon).", "levels of the glass in our DFT code, once with HSE06 and twice with dielectric-dependent PBE0, 6 runs (99 atoms): 466 to 1,230 s each on 16 vCPUs (AMD EPYC, Intel Xeon).", "melt and quench of the insulator on the channel with PET-MAD, 10 runs (214 atoms): 707 to 1,330 s each on 16 vCPUs (AMD EPYC, Intel Xeon).", "r²SCAN relaxation of the stack in our DFT code, 10 runs (214 atoms): 300 to 635 s each on 16 vCPUs (AMD EPYC, Intel Xeon)."]}